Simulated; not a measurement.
{"formula": "MoFe6Al5", "space_group": "Cmmm", "property": "magnetic ground state among collinear orders", "method": {"name": "r²SCAN", "program": "dft", "known_error": "On metals of V to Ni other than oxides and halides in our tests, it told rightly whether a magnet has a net moment or is an antiferromagnet in 82 of 96, made strong magnets' net moments 14% too large on average, and gave moments to 13 of 22 that have no magnetic order. Its competing phases and elements may have used any of our builds. Put on one zero, their energies agreed within 0.13 meV per atom in nine of ten, but about one magnetic run in fifty ended in another state."}, "notes": ["The moments are spins alone, and a site's is that within a sphere whose radius is about 0.4 of its atom's shortest bond.", "A label such as Fe1 counts that element's sites, in the structure's order.", "r²SCAN puts the magnetic metals Cr, Fe and Co too low in energy beside many of their compounds, so one that has been made can seem unstable, most of all where that element is among its competing phases.", "Plain r²SCAN's moments in the antiferromagnetic metals that we tested were about right where the measured ones are large, but 1 to 2 μB too high where those are about 2 μB or less. Plain r²SCAN also gives moments, small or large, to many metals that have no magnetic order."], "caution": "Some of these results are doubtful; see the notes after them.", "values": {"magnetic_order": "antiferromagnetic", "kind_of_order_is_decided_in_this_method": true, "net_moment_μB_per_formula_unit": 0.0, "site_moments_μB": {"Fe1": [1.73, -1.73], "Fe2": [2.0, -2.0]}, "list_of_orders": [{"order": "the ground state's order (spins opposed in half of the Fe2–Fe2 pairs at 2.88 Å, none at 2.92 Å, none of the Fe1–Fe1 pairs at 2.92 Å, half of the Fe1–Fe2 pairs at 2.93 Å, all of the Fe1–Fe1 pairs at 2.94 Å and all of the Fe2–Fe2 pairs at 2.94 Å)", "energy_meV_per_magnetic_atom": -47}, {"order": "spins opposed in none of the Fe2–Fe2 pairs at 2.88 Å, all at 2.92 Å, all of the Fe1–Fe1 pairs at 2.92 Å, none of the Fe1–Fe2 pairs at 2.93 Å, all of the Fe1–Fe1 pairs at 2.94 Å and all of the Fe2–Fe2 pairs at 2.94 Å", "energy_meV_per_magnetic_atom": -28}, {"order": "spins opposed in all of the Fe2–Fe2 pairs at 2.88 Å, none at 2.92 Å, none of the Fe1–Fe1 pairs at 2.92 Å, all of the Fe1–Fe2 pairs at 2.93 Å, none of the Fe1–Fe1 pairs at 2.94 Å and none of the Fe2–Fe2 pairs at 2.94 Å", "energy_meV_per_magnetic_atom": -15.9}, {"order": "spins opposed in none of the Fe2–Fe2 pairs at 2.88 Å, none at 2.92 Å, none of the Fe1–Fe1 pairs at 2.92 Å, all of the Fe1–Fe2 pairs at 2.93 Å, none of the Fe1–Fe1 pairs at 2.94 Å and none of the Fe2–Fe2 pairs at 2.94 Å", "energy_meV_per_magnetic_atom": 0}]}, "structure": {"cell": {"a": 4.111, "b": 12.39, "c": 5.857}, "sites": [["Mo", "2a", 0, 0, 0], ["Fe", "4l", 0, 0.5, 0.2491], ["Fe", "8n", 0, 0.1684, 0.2489], ["Al", "2d", 0, 0, 0.5], ["Al", "4i", 0, 0.335, 0], ["Al", "4j", 0, 0.3358, 0.5]], "relaxed_in": "r²SCAN", "starting_structure": "a guess, made by putting other elements into a known structure and scaling its cell"}, "ground_state": {"method": "r²SCAN", "program": "dft", "energy_above_hull_meV_per_atom": 119}, "notes_on_the_results": {"notes": ["By their coarse meshes of k-points, the list's energies can be several meV off.", "Another structure of this formula, one from Alexandria in space group C2/m, lies 11 meV per atom below the crystal.", "Spins are opposed in half of the Fe2–Fe2 pairs at 2.88 Å and in none at 2.92 Å.", "This is the lowest state found from 49 collinear starts. The list's distances and energies, per Fe, are from rougher runs with fewer k-points, on one structure close to the final one. With the two compared states relaxed and with the full k-points, this state lies 64 meV per Fe below the state that parallel spins led to. Some spins of a parallel start turned over by themselves, so there is no relaxed parallel state to compare with. The list leaves out further states, from −13.5 up.", "In its magnetic order, a distortion shifts atoms by up to 0.03 Å, which is averaged out in the structure that is given."]}}